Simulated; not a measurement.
{"formula": "ScNi3Zn9", "space_group": "C2/m", "property": "electric field gradients and quadrupole couplings", "method": {"name": "r²SCAN", "program": "our DFT code", "known_error": "In our tests on 74 crystals, 83 quadrupole couplings of various elements lay typically 10% from the measured ones, and within 25% four times in five, though small ones can be far off."}, "notes": ["The gradients are for atoms at rest. Vzz is the tensor's principal value of largest size. A coupling is the size of eQVzz/h, for the isotope's tabulated quadrupole moment Q (Stone, IAEA, INDC(NDS)-0833, 2021). A site's number counts its element's sites in the structure's order."], "caution": "Some of these results are doubtful; see the notes after them.", "structure": {"cell": {"a": 4.942, "b": 11.978, "c": 6.446, "beta": 111.7}, "sites": [["Sc", "2a", 0, 0, 0], ["Ni", "2c", 0, 0, 0.5], ["Ni", "4e", 0.25, 0.25, 0], ["Zn", "2d", 0, 0.5, 0.5], ["Zn", "8j", 0.1102, 0.3899, 0.2133], ["Zn", "8j", 0.1535, 0.1739, 0.3351]], "relaxed_in": "r²SCAN", "starting_structure": "a calculated one from the Alexandria database"}, "values": {"sites": {"Sc": {"Vzz_1e21_V_per_m2": 1.65, "asymmetry": 0.65, "Vzz_axis": "at 77° to its shortest bond (to Zn)", "isotope": "45Sc", "quadrupole_coupling_size_MHz": 8.8, "highest_NQR_line_MHz": 1.8}, "Ni1": {"Vzz_1e21_V_per_m2": -0.75, "asymmetry": 0.28, "isotope": "61Ni", "quadrupole_coupling_size_MHz": 2.94, "highest_NQR_line_MHz": 1.49}, "Ni2": {"Vzz_1e21_V_per_m2": -1.87, "asymmetry": 0.6, "isotope": "61Ni", "quadrupole_coupling_size_MHz": 7.34, "highest_NQR_line_MHz": 3.88}, "Zn1": {"Vzz_1e21_V_per_m2": -5.21, "asymmetry": 0.63, "isotope": "67Zn", "quadrupole_coupling_size_MHz": 15.4, "highest_NQR_line_MHz": 4.32}, "Zn2": {"Vzz_1e21_V_per_m2": -5.3, "asymmetry": 0.85, "isotope": "67Zn", "quadrupole_coupling_size_MHz": 15.6, "highest_NQR_line_MHz": 4.24}, "Zn3": {"Vzz_1e21_V_per_m2": -4.48, "asymmetry": 0.39, "isotope": "67Zn", "quadrupole_coupling_size_MHz": 13.2, "highest_NQR_line_MHz": 3.85}}}, "ground_state": {"method": "r²SCAN", "program": "our DFT code", "energy_above_hull_meV_per_atom": 1, "magnetic_order": "none"}, "notes_on_the_results": {"notes": ["The gradient at Ni1 and Ni2 is less sure than the known error says. In our repeats of gradients over 0.3 × 10²¹ V/m² that passed our other checks, our DFT code's and VASP's sizes differed by over a quarter at 17 of 48 sites of Ni and 12 of 44 of Ir, against 4% of all others.", "At Ni1, Ni2, Zn1, Zn2 and Zn3, a coarser mesh of k-points may change the gradient by up to a quarter, or by 0.04 × 10²¹ V/m² where it is small.", "Where the asymmetry is near 1, Vzz's sign and axis say little."]}, "run_times": {"this_property": ["Our DFT code, r²SCAN single point with electric field gradients, 2 runs (13 atoms): 25 s (600 k-points) and 36 s (1,120 k-points) on 16 vCPUs (AMD EPYC)."]}}